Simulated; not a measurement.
{"formula": "LaNb2Ir2", "space_group": "I4/mmm", "property": "electric field gradients and quadrupole couplings", "method": {"name": "r²SCAN", "program": "dft", "known_error": "These runs use's own PAW data, which differ from the ground state's."}, "notes": ["The gradients are for atoms at rest. Vzz is the tensor's principal value of largest size. A coupling is the size of eQVzz/h, for the isotope's tabulated quadrupole moment Q (Stone, IAEA, INDC(NDS)-0833, 2021).", "Spin–orbit coupling is left out, which can move the gradients at and beside Ir. In our tests it moved some heavy elements' by next to nothing, and Bi's in Bi₂Se₃ by over half."], "caution": "Some of these results are doubtful; see the notes after them.", "structure": {"cell": {"a": 4.486, "c": 10.569}, "sites": [["La", "2a", 0, 0, 0], ["Nb", "4d", 0, 0.5, 0.25], ["Ir", "4e", 0, 0, 0.3714]], "relaxed_in": "r²SCAN", "starting_structure": "a calculated one from the Alexandria database"}, "values": {"sites": {"La": {"Vzz_1e21_V_per_m2": 5.56, "asymmetry": 0.0, "isotope": "139La", "quadrupole_coupling_size_MHz": 27.7, "highest_NQR_line_MHz": 5.93}, "Nb": {"Vzz_1e21_V_per_m2": 7.88, "asymmetry": 0.0, "isotope": "93Nb", "quadrupole_coupling_size_MHz": 61.0, "highest_NQR_line_MHz": 10.2}, "Ir": {"Vzz_1e21_V_per_m2": -22.1, "asymmetry": 0.0, "Vzz_axis": "along c (towards a neighbouring Ir)", "isotope": "191Ir", "quadrupole_coupling_size_MHz": 435, "highest_NQR_line_MHz": 218}}}, "ground_state": {"method": "r²SCAN", "program": "dft", "energy_above_hull_meV_per_atom": 1, "magnetic_order": "none"}, "notes_on_the_results": {"notes": ["By Löwdin's projections in the DFT code, Ir's d orbitals hold 7.85 electrons, and dxy + dx²−y² − (dxz + dyz)/2 − dz² is −0.04, with z along the axis of Vzz. These counts move charge from anions to cations, so they compare only between sites with like neighbours, and to about 0.03 electron. A positive imbalance makes Vzz more positive, but uneven p orbitals, which aren't counted, often outweigh it.", "The gradient at Ir is less sure than the known error says.", "At La and Nb, a coarser mesh of k-points may change the gradient by up to a quarter, or by 0.04 × 10²¹ V/m² where it is small."]}, "run_times": {"this_property": ["r²SCAN single point with electric field gradients (5 atoms, 3,888 k-points): 60 s on 4 vCPUs (Intel Xeon).", "r²SCAN single point with electric field gradients on a coarser k-mesh as a check (5 atoms, 1,728 k-points): 14 s on 4 vCPUs (Intel Xeon).", "r²SCAN single point (5 atoms, 864 k-points): 12 s on 4 vCPUs (AMD EPYC).", "Together these used 5.7 vCPU-minutes."]}}